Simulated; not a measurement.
{"series": "Ru(tmm)(CO)* → Ru(CO)* + tmm* (tmm is trimethylenemethane, C4H6), on the clean faces of conductors", "what_changes": "the face", "about": "These values are gathered from the members' own records, and the series may have further members that aren't given here. A pair of members is compared in the methods that have both. The methods disagree on it if two put it in opposite orders, each by more than any stated margin, and it's otherwise too close to tell if one is within that margin. Signs are counted likewise. A percentage is null where the mean size is within the margin. Agreement between methods doesn't show that they're right.", "quantities": [{"quantity": "the reaction's energy, in eV", "methods_and_checks": ["Plane-wave PAW DFT. rev-vdW-DF2 made the structures and vibrations, from starts that learned potentials proposed, and r²SCAN+rVV10, optB88-vdW and RPBE are single points on those structures. optB88-vdW is close kin to rev-vdW-DF2, so their agreement shows little, and RPBE has no dispersion, so it binds large fragments too weakly. A star marks what is adsorbed. Each fragment is alone in its cell on a clean face, where a film that grows is crowded and rough. Energies are electronic, with no zero-point energy unless they say so. Against 9 binding energies of H, O and small molecules on Ru, Rh and Ir, derived from measurements, the mean absolute error was 0.33 eV (29% of the mean size) in rev-vdW-DF2, 0.49 (43%) in r²SCAN+rVV10, 0.33 (29%) in optB88-vdW and 0.29 (25%) in RPBE. In rev-vdW-DF2, all of them were too strong. RPBE's error is mostly that of NH₃ and two alkanes, which it binds too weakly or not at all. In rev-vdW-DF2, 7 differences between them of over 0.2 eV (0.61 on average) were 25% off, and 100% had the right sign. So rev-vdW-DF2 missed our pass mark (0.2 eV and 25%, with differences under 50% off and 85% right in sign). Trends between faces are barely tested. No measured case had a halogen, a precursor or a large ligand, or was on Mo or a compound. In all 26 whole reactions that were checked against tabulated enthalpies (of metal halides, carbonyls and RuO₄), all four methods put the way from the gaseous precursor to the film too far uphill, by a mean 1.6 to 1.9 eV a molecule (47% to 57% of the mean size). Their spread doesn't show this error, and how it's shared among the steps is unknown."], "members": [{"member": "CsCl-type RuSi(110)", "rev-vdW-DF2": 0.93, "r²SCAN+rVV10": 1.0, "optB88-vdW": 0.78, "RPBE": 0.78}, {"member": "Ru(0001)", "rev-vdW-DF2": 0.1, "r²SCAN+rVV10": 0.16, "optB88-vdW": -0.03, "RPBE": -0.07}, {"member": "Ru(10-11)", "rev-vdW-DF2": -0.12, "r²SCAN+rVV10": -0.14, "optB88-vdW": -0.08, "RPBE": 0.02}, {"member": "Ru(10-15)", "rev-vdW-DF2": 0.01, "r²SCAN+rVV10": 0.02, "optB88-vdW": 0.04, "RPBE": 0.02}, {"member": "RuAl(100)", "rev-vdW-DF2": 0.08, "r²SCAN+rVV10": 0.49, "optB88-vdW": -0.12, "RPBE": -0.15}, {"member": "RuAl(110)", "rev-vdW-DF2": 0.67, "r²SCAN+rVV10": 0.69, "optB88-vdW": 0.68, "RPBE": 0.72}], "agreement": {"margin": 0.05, "all methods but RPBE": {"on_each_member's_sign": {"agree": 3, "disagree": 1, "too_close_to_tell": 2}, "on_each_pair's_order": {"agree": 10, "disagree": 3, "too_close_to_tell": 2}}, "all methods": {"on_each_member's_sign": {"agree": 2, "disagree": 2, "too_close_to_tell": 2}, "on_each_pair's_order": {"agree": 9, "disagree": 5, "too_close_to_tell": 1}}, "r²SCAN+rVV10 against rev-vdW-DF2": {"on_each_member's_sign": {"agree": 5, "disagree": 0, "too_close_to_tell": 1}, "on_each_pair's_order": {"agree": 14, "disagree": 0, "too_close_to_tell": 1}, "mean_difference": 0.0917, "mean_absolute_difference_as_percent_of_the_mean_size": 30.9, "mean_absolute_difference_in_changes_between_members_as_percent_of_their_mean_size": 32.7}, "optB88-vdW against rev-vdW-DF2": {"on_each_member's_sign": {"agree": 3, "disagree": 1, "too_close_to_tell": 2}, "on_each_pair's_order": {"agree": 10, "disagree": 2, "too_close_to_tell": 3}, "mean_difference": -0.0667, "mean_absolute_difference_as_percent_of_the_mean_size": 29.3, "mean_absolute_difference_in_changes_between_members_as_percent_of_their_mean_size": 25.9}, "RPBE against rev-vdW-DF2": {"on_each_member's_sign": {"agree": 2, "disagree": 2, "too_close_to_tell": 2}, "on_each_pair's_order": {"agree": 9, "disagree": 4, "too_close_to_tell": 2}, "mean_difference": -0.0583, "mean_absolute_difference_as_percent_of_the_mean_size": 39.3, "mean_absolute_difference_in_changes_between_members_as_percent_of_their_mean_size": 36.8}}}, {"quantity": "the barrier, as the rise from the reactants to the highest of them, the top and the products, in eV", "methods_and_checks": ["Plane-wave PAW DFT. rev-vdW-DF2 made the structures and vibrations, from starts that learned potentials proposed, and r²SCAN+rVV10, optB88-vdW and RPBE are single points on those structures. optB88-vdW is close kin to rev-vdW-DF2, so their agreement shows little, and RPBE has no dispersion, so it binds large fragments too weakly. A star marks what is adsorbed. Each fragment is alone in its cell on a clean face, where a film that grows is crowded and rough. Energies are electronic, with no zero-point energy unless they say so. Against 15 barriers of small molecules on Ru, Rh, Ir and NiAl, derived from measurements (three are those of functionals that match molecular beams, one of them RPBE), the mean absolute error was 0.41 eV (46% of the mean size) in rev-vdW-DF2, 0.50 (55%) in r²SCAN+rVV10, 0.35 (39%) in optB88-vdW and 0.16 (18%) in RPBE. On average rev-vdW-DF2 put the 7 from the gas 0.56 eV (77%) too low, the 5 splittings on the surface 0.29 eV (31%) too low and the 3 recombinations 0.28 eV (22%) too high. In rev-vdW-DF2, 29 differences between them of over 0.2 eV (0.87 on average) were 58% off, and 86% had the right sign. So rev-vdW-DF2 missed our pass mark (0.2 eV and 25%, with differences under 50% off and 85% right in sign). RPBE met it. Trends between faces are barely tested. No measured case had a halogen, a precursor or a large ligand, or was on Mo or a silicide. In all 26 whole reactions that were checked against tabulated enthalpies (of metal halides, carbonyls and RuO₄), all four methods put the way from the gaseous precursor to the film too far uphill, by a mean 1.6 to 1.9 eV a molecule (47% to 57% of the mean size). Their spread doesn't show this error, and how it's shared among the steps is unknown."], "members": [{"member": "CsCl-type RuSi(110)", "rev-vdW-DF2": 1.8, "r²SCAN+rVV10": 1.93, "optB88-vdW": 1.8, "RPBE": 1.95}, {"member": "Ru(0001)", "rev-vdW-DF2": 0.73, "r²SCAN+rVV10": 0.81, "RPBE": 0.83}, {"member": "Ru(10-11)", "note": "In DFT a rough band between a minimum of the reactants and one of the products showed no saddle above both, so the top is the highest minimum on it.", "r²SCAN+rVV10": 0.69, "optB88-vdW": 0.66, "RPBE": 0.75}, {"member": "Ru(10-15)", "rev-vdW-DF2": 0.74, "r²SCAN+rVV10": 0.82, "optB88-vdW": 0.78, "RPBE": 0.72}, {"member": "RuAl(100)", "note": "The Ru–C distance is already 2.60 Å in the minimum before this saddle, which is past what counts as a bond. ", "rev-vdW-DF2": 0.97, "r²SCAN+rVV10": 1.18, "optB88-vdW": 0.77, "RPBE": 1.02}, {"member": "RuAl(110)", "note": "On the lowest proposed path DFT found no saddle, and its products relaxed straight back to the reactants. The path may rise further, so the barrier is a lower bound for it.", "rev-vdW-DF2": 0.69, "r²SCAN+rVV10": 0.76, "optB88-vdW": 0.68, "RPBE": 0.76}]}]}